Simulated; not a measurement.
{"formula": "U2SnN2", "space_group": "I4/mmm", "property": "electric field gradients and quadrupole couplings", "method": {"name": "r²SCAN", "program": "dft", "known_error": "In our tests on 74 crystals, none a known magnet or with a U, 83 quadrupole couplings lay typically 10% from the measured ones, but small ones can be far off, and in four salts with nearly degenerate d orbitals Fe's Mössbauer splittings were mostly 1.6 to 3 times too large."}, "notes": ["The gradients are for atoms at rest. Vzz is the tensor's principal value of largest size. A coupling is the size of eQVzz/h, for the isotope's tabulated quadrupole moment Q (Stone, IAEA, INDC(NDS)-0833, 2021).", "Spin–orbit coupling is left out, which can move the gradients at and beside U and Sn. In our tests it moved some heavy elements' by next to nothing, and Bi's in Bi₂Se₃ by over half.", "The gradients are those of the magnetic state, whose order, uneven filling of the orbitals or slight distortion can give a site a gradient or an asymmetry that the structure's symmetry forbids. Where it makes a site's atoms differ, the largest is given. An NQR line leaves out the hyperfine field of that order, which would split it.", "The remaining notes are on the crystal's structure and ground state.", "A partly filled 5f shell has several states in r²SCAN, and a calculation can end in one that is up to 0.1 eV per atom above the lowest, with another gap and another ranking of the magnetic orders. In our tests, r²SCAN's volumes for metals with moments on uranium ran from 4% too small to 7% too large. In our tests against measurement, r²SCAN bound U₂N₃ too strongly, by 0.12 to 0.15 eV per atom, though it had UN's formation energy right.", "DFT can miss strong correlation in the 5f bands of uranium, so the real states at the Fermi level may be quite different.", "r²SCAN can give a metal moments that are too large, or that the real one lacks, and can choose the wrong order."], "caution": "Some of these results are doubtful; see the notes after them.", "values": {"sites": {"U": {"Vzz_1e21_V_per_m2": null}, "Sn": {"Vzz_1e21_V_per_m2": -13.3, "asymmetry": 0.0}, "N": {"Vzz_1e21_V_per_m2": 0.22, "asymmetry": 0.0, "Vzz_axis": "along c", "isotope": "14N", "quadrupole_coupling_size_MHz": 0.111, "highest_NQR_line_MHz": 0.083}}}, "structure": {"cell": {"a": 3.888, "c": 12.788}, "sites": [["U", "4e", 0, 0, 0.3388], ["Sn", "2a", 0, 0, 0], ["N", "4d", 0, 0.5, 0.25]], "relaxed_in": "r²SCAN", "starting_structure": "a calculated one, made by putting other elements into a structure from the Materials Project or the Crystallography Open Database and relaxing it with the learned potential PET-OMat"}, "ground_state": {"method": "r²SCAN", "program": "dft", "energy_above_hull_meV_per_atom": 0, "magnetic_order": "ferromagnetic", "kind_of_order_is_decided_in_this_method": false}, "notes_on_the_results": {"notes": ["In 10²¹ V/m², Vzz comes out as +9.25 (asymmetry 0.00) at U. That isn't given as a value, since the f shell may be partly filled, and this calculation can't be relied on for which of its orbitals are filled.", "By Löwdin's projections, N's p orbital along the axis of Vzz holds 1.32 electrons, and the two across it 1.30 each on average. These counts move charge from anions to cations, so they compare only between sites with like neighbours, and to about 0.03 electron. In our tests an imbalance of under 0.2 electron followed the gradient poorly.", "At Sn, a coarser mesh of k-points may change the gradient by up to a quarter, or by 0.04 × 10²¹ V/m² where it is small.", "The remaining notes are on the crystal's structure and ground state.", "The ground state's moments on uranium are the spins alone, without the orbital moments that spin–orbit coupling brings. The real moments on uranium, and their order, may be quite different, and in many such metals they vanish.", "The magnetic order is undecided, since the lowest states are too close to rank with confidence."]}, "run_times": {"this_property": ["r²SCAN single point with electric field gradients (5 atoms, 3,969 k-points, spin-polarised): 44 s on 16 vCPUs (Intel Xeon).", "r²SCAN single point with electric field gradients (5 atoms, 1,944 k-points, spin-polarised): 69 s on 4 vCPUs (Intel Xeon).", "r²SCAN single point (5 atoms, 972 k-points, spin-polarised): 79 s on 4 vCPUs (Intel Xeon).", "Together these used 22 vCPU-minutes."]}}